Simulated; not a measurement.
{"formula": "K3TbGe3O8(OH)2", "space_group": "Pnma", "property": "refractive index and optical absorption", "method": {"name": "r²SCAN by independent particles, moved to HSE06's gap, without excitons, local fields, phonons or spin–orbit coupling", "program": "our DFT code", "known_error": "We have no test with 4f electrons held in the core, and in our tests on 54 other crystals with direct gaps over 1.2 eV, it missed the refractive index measured below the gap by 3% on average."}, "notes": ["The 4f electrons of Tb are held in the core, so every transition from or to them is missing, and the real crystal can absorb light below these onsets.", "The remaining notes are on the crystal's structure and ground state.", "Tb is calculated as trivalent, with its 4f electrons held in the core, so their moment and levels are left out. Its PAW file is pslibrary's, regenerated with an added f projector that was set by agreement with VASP.", "Tb's filled 4f level can really lie above the anions' bands, and narrow the gap greatly.", "The gap in r²SCAN is usually too narrow, unless a real 4f level lies inside it."], "structure": {"cell": {"a": 13.702, "b": 13.609, "c": 6.052}, "sites": [["K", "4c", 0.1292, 0.25, 0.0802], ["K", "8d", 0.1324, 0.0177, 0.4134], ["Tb", "4c", 0.4581, 0.25, 0.9147], ["Ge", "4c", 0.2447, 0.25, 0.5891], ["Ge", "8d", 0.0992, 0.599, 0.9112], ["O", "4c", 0.1198, 0.25, 0.5782], ["O", "4c", 0.2968, 0.25, 0.8465], ["O", "8d", 0.0324, 0.6298, 0.1448], ["O", "8d", 0.04, 0.6269, 0.6677], ["O", "8d", 0.131, 0.029, 0.9147], ["O", "8d", 0.2195, 0.6473, 0.9228], ["H", "8d", 0.0711, 0.0687, 0.8832]], "relaxed_in": "r²SCAN", "starting_structure": "a calculated one from the Materials Project"}, "values": {"refractive_index_at_long_wavelengths": 1.63, "electronic_permittivity": 2.67, "refractive_index_at_589_nm": 1.65, "refractive_index_at_589_nm_by_polarisation": {"along a": 1.67, "along b": 1.63, "along c": 1.65}, "birefringence_at_long_wavelengths": 0.036, "birefringence_at_589_nm": 0.038, "abbe_number": 52, "onset_of_direct_absorption_at_1_per_μm_eV": 5.83, "onset_above_band_gap_eV": 0.22, "onset_of_direct_absorption_at_10_per_μm_eV": 6.58, "direct_absorption_at_589_nm_per_μm": 0, "efficiency_of_an_ideal_solar_cell_0.5_μm_thick_by_direct_absorption_percent": 0.0}, "ground_state": {"method": "r²SCAN", "program": "our DFT code", "energy_above_hull_meV_per_atom": 0, "magnetic_order_without_4f_moments": "none"}, "notes_on_the_results": {"notes": ["Every transition is moved up by 1.10 eV, which makes the least direct gap 5.61 eV, as in HSE06. That is also its band gap.", "The transition across r²SCAN's least direct gap, at Γ, is weak: its Kane energy 2|p|²/m is 0.11 eV, as a mean over polarisations (0.06 along a, 0.12 along b and 0.15 along c). That is summed over the 8 transitions within about 0.03 eV of the lowest. The first transition at that point whose mean Kane energy is 1 eV or more lies 0.35 eV higher.", "Some polarisation reaches 1 per μm at 5.71 eV, and at 6.00 eV all of them do, a spread of 0.28 eV. By axis, it is first reached at 5.71 eV along a, 5.83 eV along b and 6.00 eV along c.", "Up to 13 eV, the mean ε₂, smoothed by 0.1 eV, has a peak of 3.0 at 9.1 eV.", "The onsets share the error of HSE06's gap. In our tests on crystals other than halides to which it gave 4 to 6 eV, HSE06 missed 14 measured band gaps by 0.4 eV on average, nearly always too narrow, and 28 edges of absorption by as much, either way."]}, "run_times": {"this_property": ["Our DFT code, HSE06 single point with band energies (76 atoms, 4 k-points, bands at 7 k-points): 11 min on 32 vCPUs (Intel Xeon).", "Our DFT code, r²SCAN single point with independent-particle optics (76 atoms, 16 k-points, 8-point k-mesh for the optics, 539 bands, k·p interpolation between the k-points): 2.7 min on 16 vCPUs (Intel Xeon).", "Our DFT code, r²SCAN single point with independent-particle optics (76 atoms, 16 k-points, 1 k-point for the optics, 166 empty bands): 82 s on 16 vCPUs (Intel Xeon).", "Together these used 7.1 vCPU-hours."]}}